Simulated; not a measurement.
{"material": "monolayer GaS on Sc(10-10)", "family": "contacts to monolayer semiconductors", "design": {"channel": "GaS", "contact": "Sc", "face": "(10-10)"}, "system": "monolayer GaS on Sc(10-10)", "channel": "GaS", "contact": "Sc", "contact_structure": "hcp", "contact_face": "(10-10)", "method": "One unstrained sheet on a slab of the contact, relaxed in r²SCAN+rVV10 by our DFT code, with 0.1 eV of Gaussian smearing, from a structure that the learned potential PET-MAD had chosen and relaxed. The free sheet's HSE06 band edges, with spin–orbit shifts from r²SCAN in VASP, are placed by the electrostatic potential at the sheet's innermost atoms. The values are the cells' weighted mean.", "check_against_measurements": {"summary": "Against published spectra of 18 monolayers on clean conductors (such as those of Bruix et al.), hole barriers were 0.20 eV off (root mean square, and 0.64 at worst), and the change from one channel to another 0.13 eV off, while three monolayer transistors' electron barriers (Xing et al. and Liu et al.) were 0.16 to 0.63 eV under the calculated ones. The change from one contact to another is much less sure: in those spectra it was 0.23 eV off, no better than predicting no change (0.20), and in devices, mostly of thicker flakes that were calculated as one sheet, it was 0.34 eV off against 0.42, a gain that rests on one laboratory's series, with only 5 of 14 large calculated changes measured at half their size or more. One more measured contact gave no result, as its relaxation didn't settle. A later comparison, with one spectrum each of MoSSe, WSSe, PtTe₂, phosphorene, arsenene and PbI₂ (such as that of Sakano et al.), was worse: their hole barriers were 0.38 eV off (0.73 for phosphorene), and a change of channel 0.41 eV, against 0.73 for predicting none. Beyond those, only the dichalcogenides of Mo and W, PtSe₂, InSe and GaSe were compared. The other properties, the metallic compounds and most of the other contacts weren't.", "properties": {"electron barrier": {"bar": "missed, with an error of 0.23 eV in a change of contact in spectra, against 0.20 for predicting no change, though it met the bar in devices and, over all the spectra, for a change of channel", "least_change_taken_as_resolved": "0.45 eV"}, "hole barrier": {"bar": "missed, with an error of 0.23 eV in a change of contact in spectra, against 0.20 for predicting no change, though it met the bar in devices and, over all the spectra, for a change of channel", "least_change_taken_as_resolved": "0.45 eV"}}, "failed": {"a barrier's change between two contacts, against spectra": "an error in a change of 0.23 eV, against a bar of 0.40 and 0.20 for predicting no change, though it beat that against devices"}}, "limits": "This is an ideal, clean and static contact to an undoped sheet, unlike a metal that is evaporated straight onto one. The free sheet's edges are moved rigidly, which leaves out the contact's screening of the gap and the mixing of their states. Barriers read from transistors can be far lower. Only pure Fe, Co and Ni have spin, and no charge density wave is looked for, though a contact's free top layer can relax into one. The sheet can shift one thin slab's work function by up to about 0.3 eV.", "caution": "Some of these results are doubtful; see the notes after them.", "definitions": "The electron barrier is the sheet's conduction edge less the Fermi level, and the hole barrier the Fermi level less its valence edge. The spacing is between the two facing planes of atoms. The work of separation parts the two without letting either relax.", "free_sheet": {"structure": "GaSe type", "lattice_A": [3.576, 3.576], "ionisation_energy_eV": 6.808, "electron_affinity_eV": 3.534}, "values": {"electron_barrier_eV": 1.994, "hole_barrier_eV": 1.28, "work_function_of_slab_underside_eV": 3.651, "vacuum_level_change_on_adding_sheet_eV": 1.874, "rigid_work_of_separation_J_per_m2": 8.666, "spacing_between_outer_planes_A": 0.718}, "cells": [{"contact_thickness": "6 planes", "contact_strains": [0.0016, -0.0336], "area_A2": 132.89, "weight": 0.5, "values": {"electron_barrier_eV": 1.987, "hole_barrier_eV": 1.287, "work_function_of_slab_underside_eV": 3.636, "vacuum_level_change_on_adding_sheet_eV": 1.886, "rigid_work_of_separation_J_per_m2": 8.695, "spacing_between_outer_planes_A": 0.715}, "largest_force_eV_per_A": 0.038, "structure_from_learned_potential": {"cell_A": [[-10.728, 0.0, 0.0], [3.576, -12.387, 0.0], [0.0, 0.0, 28.341]], "symbols": ["Ga", "Ga", "S", "S", "Ga", "Ga", "S", "S", "Ga", "Ga", "S", "S", "Ga", "Ga", "S", "S", "Ga", "Ga", "S", "S", "Ga", "Ga", "S", "S", "Ga", "Ga", "S", "S", "Ga", "Ga", "S", "S", "Ga", "Ga", "S", "S", "Ga", "Ga", "S", "S", "Ga", "Ga", "S", "S", "Ga", "Ga", "S", "S", "Sc", "Sc", "Sc", "Sc", "Sc", "Sc", "Sc", "Sc", "Sc", "Sc", "Sc", "Sc", "Sc", "Sc", "Sc", "Sc", "Sc", "Sc", "Sc", "Sc", "Sc", "Sc", "Sc", "Sc", "Sc", "Sc", "Sc", "Sc", "Sc", "Sc", "Sc", "Sc", "Sc", "Sc", "Sc", "Sc", "Sc", "Sc", "Sc", "Sc", "Sc", "Sc", "Sc", "Sc", "Sc", "Sc", "Sc", "Sc"], "positions_A": [[-11.139, -14.43, 19.82], [-10.828, -14.67, 17.33], [-11.28, -12.381, 20.979], [-10.59, -10.322, 14.535], [-12.88, -11.431, 19.533], [-12.575, -12.047, 17.038], [-12.818, -9.268, 20.462], [-13.382, -9.419, 16.318], [-14.842, -8.317, 19.796], [-15.308, -9.011, 17.492], [-14.838, -6.271, 20.964], [-14.293, -5.887, 16.302], [-7.611, -14.393, 20.186], [-8.177, -14.565, 17.771], [-7.675, -12.361, 21.341], [-7.91, -11.433, 16.103], [-9.372, -11.468, 20.046], [-9.776, -12.155, 17.78], [-9.444, -9.223, 20.633], [-8.619, -7.78, 16.14], [-11.119, -8.075, 19.411], [-10.657, -6.97, 17.11], [-11.108, -6.195, 20.842], [-11.454, -6.958, 14.684], [-13.034, -5.138, 20.077], [-12.94, -4.574, 17.733], [-13.033, -3.069, 21.154], [-12.502, -3.518, 14.554], [-4.059, -14.342, 19.784], [-4.273, -13.055, 17.62], [-3.953, -12.232, 20.865], [-4.642, -11.857, 14.563], [-5.977, -11.345, 20.087], [-6.002, -11.191, 17.611], [-5.846, -9.23, 21.119], [-5.69, -8.476, 14.503], [-7.518, -8.258, 19.845], [-6.878, -8.365, 17.51], [-7.63, -6.062, 20.618], [-6.647, -5.08, 14.704], [-9.462, -4.902, 19.743], [-10.372, -4.514, 17.481], [-9.307, -3.008, 21.094], [-9.761, -2.459, 16.372], [-5.719, -5.088, 19.753], [-5.222, -4.414, 17.411], [-5.831, -3.038, 20.844], [-5.003, -1.708, 13.372], [-3.235, -0.423, 15.291], [0.069, -0.061, 13.91], [-4.261, -3.891, 14.887], [0.696, -3.121, 13.926], [-3.193, -7.725, 14.535], [1.78, -6.184, 14.119], [-2.309, -10.942, 14.346], [2.608, -9.44, 14.267], [0.782, -11.57, 12.466], [-5.134, -10.112, 12.736], [-2.14, -2.133, 12.596], [-7.71, -0.892, 12.651], [-1.287, -5.348, 12.823], [-6.897, -3.752, 12.657], [-0.251, -8.521, 12.77], [-6.045, -6.754, 12.82], [-1.788, -12.387, 10.979], [3.129, -10.839, 10.979], [-4.47, -3.097, 10.979], [0.447, -1.548, 10.979], [-3.576, -6.194, 10.979], [1.341, -4.645, 10.979], [-2.682, -9.29, 10.979], [2.235, -7.742, 10.979], [0.224, -10.065, 9.802], [-5.587, -8.516, 9.802], [-2.458, -0.774, 9.802], [-4.693, -11.613, 9.802], [-1.564, -3.871, 9.802], [-7.375, -2.323, 9.802], [-0.67, -6.968, 9.802], [-6.481, -5.42, 9.802], [-2.235, -10.839, 8.157], [2.682, -9.29, 8.157], [-4.917, -1.548, 8.157], [3.576, -12.387, 8.157], [-4.023, -4.645, 8.157], [0.894, -3.097, 8.157], [-3.129, -7.742, 8.157], [1.788, -6.194, 8.157], [-0.224, -8.516, 7.0], [-6.034, -6.968, 7.0], [0.67, -11.613, 7.0], [-5.14, -10.065, 7.0], [-2.011, -2.323, 7.0], [-7.822, -0.774, 7.0], [-1.118, -5.42, 7.0], [-6.928, -3.871, 7.0]]}, "structure_after_dft": {"cell_A": [[-10.728, 0.0, 0.0], [3.576, -12.387, 0.0], [0.0, 0.0, 28.341]], "symbols": ["Ga", "Ga", "S", "S", "Ga", "Ga", "S", "S", "Ga", "Ga", "S", "S", "Ga", "Ga", "S", "S", "Ga", "Ga", "S", "S", "Ga", "Ga", "S", "S", "Ga", "Ga", "S", "S", "Ga", "Ga", "S", "S", "Ga", "Ga", "S", "S", "Ga", "Ga", "S", "S", "Ga", "Ga", "S", "S", "Ga", "Ga", "S", "S", "Sc", "Sc", "Sc", "Sc", "Sc", "Sc", "Sc", "Sc", "Sc", "Sc", "Sc", "Sc", "Sc", "Sc", "Sc", "Sc", "Sc", "Sc", "Sc", "Sc", "Sc", "Sc", "Sc", "Sc", "Sc", "Sc", "Sc", "Sc", "Sc", "Sc", "Sc", "Sc", "Sc", "Sc", "Sc", "Sc", "Sc", "Sc", "Sc", "Sc", "Sc", "Sc", "Sc", "Sc", "Sc", "Sc", "Sc", "Sc"], "positions_A": [[-11.136, -14.422, 19.929], [-11.053, -14.657, 17.417], [-11.201, -12.374, 21.039], [-10.518, -10.244, 14.609], [-12.793, -11.494, 19.519], [-12.021, -12.132, 17.193], [-12.801, -9.309, 20.416], [-13.324, -9.298, 16.259], [-14.834, -8.391, 19.73], [-15.293, -9.163, 17.441], [-14.855, -6.325, 20.877], [-14.366, -5.795, 16.322], [-7.597, -14.396, 20.219], [-8.189, -14.41, 17.778], [-7.589, -12.378, 21.408], [-7.718, -11.37, 16.074], [-9.277, -11.429, 20.146], [-9.42, -12.045, 17.828], [-9.42, -9.187, 20.701], [-8.554, -7.63, 16.162], [-11.095, -8.099, 19.441], [-10.601, -6.97, 17.188], [-11.202, -6.23, 20.894], [-11.483, -6.807, 14.598], [-13.061, -5.143, 20.054], [-13.075, -4.366, 17.764], [-13.029, -3.099, 21.185], [-12.56, -3.256, 14.595], [-4.093, -14.396, 19.949], [-4.789, -13.548, 17.742], [-3.906, -12.239, 20.826], [-4.576, -11.872, 14.538], [-5.972, -11.344, 20.084], [-5.786, -11.304, 17.61], [-5.812, -9.252, 21.122], [-5.659, -8.434, 14.45], [-7.504, -8.234, 19.865], [-6.704, -8.024, 17.556], [-7.693, -6.077, 20.772], [-6.742, -4.88, 14.7], [-9.526, -4.92, 19.895], [-10.501, -4.529, 17.638], [-9.352, -3.025, 21.23], [-9.723, -2.604, 16.391], [-5.83, -5.153, 19.8], [-5.342, -4.45, 17.482], [-5.841, -3.08, 20.885], [-4.692, -1.095, 13.409], [-2.912, -0.544, 15.389], [0.105, 0.05, 13.803], [-4.314, -3.8, 14.956], [0.666, -2.998, 13.878], [-3.215, -7.59, 14.603], [1.72, -6.102, 14.12], [-2.164, -11.143, 14.595], [2.64, -9.367, 14.341], [0.698, -11.502, 12.537], [-5.016, -10.074, 12.728], [-2.175, -1.938, 12.562], [-7.701, -0.84, 12.572], [-1.396, -5.117, 12.806], [-7.114, -3.852, 12.531], [-0.325, -8.493, 12.764], [-6.034, -6.67, 12.807], [-1.788, -12.387, 10.916], [3.129, -10.839, 10.916], [-4.47, -3.097, 10.916], [0.447, -1.548, 10.916], [-3.576, -6.194, 10.916], [1.341, -4.645, 10.916], [-2.682, -9.29, 10.916], [2.235, -7.742, 10.916], [0.224, -10.065, 9.718], [-5.587, -8.516, 9.718], [-2.458, -0.774, 9.718], [-4.693, -11.613, 9.718], [-1.564, -3.871, 9.718], [-7.375, -2.323, 9.718], [-0.67, -6.968, 9.718], [-6.481, -5.42, 9.718], [-2.235, -10.839, 8.077], [2.682, -9.29, 8.077], [-4.917, -1.548, 8.077], [3.576, -12.387, 8.077], [-4.023, -4.645, 8.077], [0.894, -3.097, 8.077], [-3.129, -7.742, 8.077], [1.788, -6.194, 8.077], [-0.224, -8.516, 6.957], [-6.034, -6.968, 6.957], [0.67, -11.613, 6.957], [-5.14, -10.065, 6.957], [-2.011, -2.323, 6.957], [-7.822, -0.774, 6.957], [-1.118, -5.42, 6.957], [-6.928, -3.871, 6.957]]}}, {"contact_thickness": "8 planes", "contact_strains": [0.0016, -0.0336], "area_A2": 132.89, "weight": 0.5, "values": {"electron_barrier_eV": 2.0, "hole_barrier_eV": 1.274, "work_function_of_slab_underside_eV": 3.666, "vacuum_level_change_on_adding_sheet_eV": 1.863, "rigid_work_of_separation_J_per_m2": 8.636, "spacing_between_outer_planes_A": 0.722}, "largest_force_eV_per_A": 0.021, "structure_from_learned_potential": {"cell_A": [[-10.728, 0.0, 0.0], [3.576, -12.387, 0.0], [0.0, 0.0, 31.228]], "symbols": ["Ga", "Ga", "S", "S", "Ga", "Ga", "S", "S", "Ga", "Ga", "S", "S", "Ga", "Ga", "S", "S", "Ga", "Ga", "S", "S", "Ga", "Ga", "S", "S", "Ga", "Ga", "S", "S", "Ga", "Ga", "S", "S", "Ga", "Ga", "S", "S", "Ga", "Ga", "S", "S", "Ga", "Ga", "S", "S", "Ga", "Ga", "S", "S", "Sc", "Sc", "Sc", "Sc", "Sc", "Sc", "Sc", "Sc", "Sc", "Sc", "Sc", "Sc", "Sc", "Sc", "Sc", "Sc", "Sc", "Sc", "Sc", "Sc", "Sc", "Sc", "Sc", "Sc", "Sc", "Sc", "Sc", "Sc", "Sc", "Sc", "Sc", "Sc", "Sc", "Sc", "Sc", "Sc", "Sc", "Sc", "Sc", "Sc", "Sc", "Sc", "Sc", "Sc", "Sc", "Sc", "Sc", "Sc", "Sc", "Sc", "Sc", "Sc", "Sc", "Sc", "Sc", "Sc", "Sc", "Sc", "Sc", "Sc", "Sc", "Sc", "Sc", "Sc"], "positions_A": [[-11.148, -14.449, 22.717], [-10.75, -14.678, 20.237], [-11.303, -12.386, 23.854], [-10.628, -10.328, 17.43], [-12.904, -11.383, 22.434], [-12.606, -12.018, 19.957], [-12.802, -9.224, 23.388], [-13.389, -9.434, 19.218], [-14.832, -8.306, 22.721], [-15.284, -9.088, 20.429], [-14.805, -6.28, 23.925], [-14.306, -5.909, 19.227], [-7.6, -14.365, 23.079], [-8.124, -14.629, 20.675], [-7.68, -12.338, 24.228], [-7.924, -11.436, 19.029], [-9.387, -11.454, 22.953], [-9.827, -12.106, 20.663], [-9.449, -9.208, 23.568], [-8.594, -7.753, 19.005], [-11.094, -8.045, 22.308], [-10.65, -6.99, 19.978], [-11.082, -6.183, 23.782], [-11.446, -6.966, 17.576], [-13.01, -5.141, 23.013], [-12.944, -4.589, 20.675], [-13.021, -3.055, 24.048], [-12.487, -3.514, 17.477], [-4.049, -14.338, 22.705], [-4.309, -13.174, 20.49], [-3.977, -12.207, 23.736], [-4.681, -11.86, 17.439], [-6.0, -11.318, 22.954], [-5.99, -11.267, 20.485], [-5.843, -9.224, 24.018], [-5.673, -8.495, 17.432], [-7.518, -8.273, 22.739], [-6.883, -8.482, 20.401], [-7.621, -6.076, 23.556], [-6.663, -5.086, 17.597], [-9.439, -4.868, 22.708], [-10.351, -4.567, 20.439], [-9.305, -2.963, 24.026], [-9.726, -2.499, 19.285], [-5.695, -5.09, 22.732], [-5.173, -4.396, 20.407], [-5.829, -3.025, 23.792], [-4.967, -1.728, 16.244], [-3.303, -0.444, 18.181], [0.014, -0.056, 16.797], [-4.285, -3.909, 17.809], [0.706, -3.106, 16.816], [-3.2, -7.71, 17.457], [1.786, -6.209, 16.958], [-2.35, -10.947, 17.24], [2.61, -9.453, 17.169], [0.785, -11.53, 15.369], [-5.144, -10.105, 15.626], [-2.128, -2.122, 15.511], [-7.744, -0.872, 15.519], [-1.301, -5.334, 15.727], [-6.908, -3.77, 15.558], [-0.286, -8.527, 15.644], [-5.985, -6.784, 15.701], [-1.788, -12.387, 13.867], [3.129, -10.839, 13.867], [-4.47, -3.097, 13.867], [0.447, -1.548, 13.867], [-3.576, -6.194, 13.867], [1.341, -4.645, 13.867], [-2.682, -9.29, 13.867], [2.235, -7.742, 13.867], [0.224, -10.065, 12.733], [-5.587, -8.516, 12.733], [-2.458, -0.774, 12.733], [-4.693, -11.613, 12.733], [-1.564, -3.871, 12.733], [-7.375, -2.323, 12.733], [-0.67, -6.968, 12.733], [-6.481, -5.42, 12.733], [-2.235, -10.839, 10.897], [2.682, -9.29, 10.897], [-4.917, -1.548, 10.897], [3.576, -12.387, 10.897], [-4.023, -4.645, 10.897], [0.894, -3.097, 10.897], [-3.129, -7.742, 10.897], [1.788, -6.194, 10.897], [-0.224, -8.516, 9.807], [-6.034, -6.968, 9.807], [0.67, -11.613, 9.807], [-5.14, -10.065, 9.807], [-2.011, -2.323, 9.807], [-7.822, -0.774, 9.807], [-1.118, -5.42, 9.807], [-6.928, -3.871, 9.807], [-2.682, -9.29, 8.114], [2.235, -7.742, 8.114], [-1.788, -12.387, 8.114], [3.129, -10.839, 8.114], [-4.47, -3.097, 8.114], [0.447, -1.548, 8.114], [-3.576, -6.194, 8.114], [1.341, -4.645, 8.114], [-0.67, -6.968, 7.0], [-6.481, -5.42, 7.0], [0.224, -10.065, 7.0], [-5.587, -8.516, 7.0], [-2.458, -0.774, 7.0], [-4.693, -11.613, 7.0], [-1.564, -3.871, 7.0], [-7.375, -2.323, 7.0]]}, "structure_after_dft": {"cell_A": [[-10.728, 0.0, 0.0], [3.576, -12.387, 0.0], [0.0, 0.0, 31.228]], "symbols": ["Ga", "Ga", "S", "S", "Ga", "Ga", "S", "S", "Ga", "Ga", "S", "S", "Ga", "Ga", "S", "S", "Ga", "Ga", "S", "S", "Ga", "Ga", "S", "S", "Ga", "Ga", "S", "S", "Ga", "Ga", "S", "S", "Ga", "Ga", "S", "S", "Ga", "Ga", "S", "S", "Ga", "Ga", "S", "S", "Ga", "Ga", "S", "S", "Sc", "Sc", "Sc", "Sc", "Sc", "Sc", "Sc", "Sc", "Sc", "Sc", "Sc", "Sc", "Sc", "Sc", "Sc", "Sc", "Sc", "Sc", "Sc", "Sc", "Sc", "Sc", "Sc", "Sc", "Sc", "Sc", "Sc", "Sc", "Sc", "Sc", "Sc", "Sc", "Sc", "Sc", "Sc", "Sc", "Sc", "Sc", "Sc", "Sc", "Sc", "Sc", "Sc", "Sc", "Sc", "Sc", "Sc", "Sc", "Sc", "Sc", "Sc", "Sc", "Sc", "Sc", "Sc", "Sc", "Sc", "Sc", "Sc", "Sc", "Sc", "Sc", "Sc", "Sc"], "positions_A": [[-11.125, -14.474, 22.842], [-11.042, -14.726, 20.334], [-11.188, -12.422, 23.946], [-10.5, -10.332, 17.525], [-12.782, -11.546, 22.425], [-12.007, -12.21, 20.107], [-12.784, -9.353, 23.303], [-13.322, -9.375, 19.153], [-14.818, -8.432, 22.628], [-15.285, -9.214, 20.343], [-14.84, -6.371, 23.78], [-14.346, -5.851, 19.219], [-7.59, -14.438, 23.13], [-8.178, -14.456, 20.692], [-7.582, -12.418, 24.321], [-7.706, -11.413, 18.998], [-9.266, -11.472, 23.052], [-9.406, -12.089, 20.735], [-9.415, -9.225, 23.584], [-8.534, -7.674, 19.066], [-11.088, -8.135, 22.313], [-10.602, -7.006, 20.054], [-11.186, -6.282, 23.789], [-11.458, -6.903, 17.54], [-13.045, -5.19, 22.959], [-13.054, -4.419, 20.667], [-13.017, -3.15, 24.096], [-12.526, -3.355, 17.524], [-4.077, -14.439, 22.862], [-4.751, -13.583, 20.649], [-3.894, -12.28, 23.741], [-4.567, -11.944, 17.466], [-5.962, -11.39, 22.997], [-5.778, -11.353, 20.523], [-5.798, -9.292, 24.022], [-5.651, -8.498, 17.377], [-7.491, -8.275, 22.772], [-6.694, -8.063, 20.461], [-7.681, -6.12, 23.674], [-6.726, -4.94, 17.613], [-9.515, -4.959, 22.797], [-10.475, -4.573, 20.54], [-9.342, -3.067, 24.137], [-9.703, -2.631, 19.319], [-5.816, -5.199, 22.705], [-5.322, -4.516, 20.381], [-5.83, -3.13, 23.798], [-4.657, -1.212, 16.33], [-2.886, -0.636, 18.31], [0.112, 0.011, 16.727], [-4.294, -3.843, 17.854], [0.68, -3.05, 16.818], [-3.2, -7.656, 17.506], [1.736, -6.156, 17.004], [-2.148, -11.229, 17.512], [2.647, -9.409, 17.247], [0.728, -11.599, 15.457], [-5.005, -10.131, 15.646], [-2.128, -2.041, 15.482], [-7.736, -0.876, 15.464], [-1.312, -5.213, 15.72], [-7.071, -3.9, 15.444], [-0.284, -8.57, 15.678], [-6.027, -6.743, 15.718], [-1.788, -12.387, 13.843], [3.129, -10.839, 13.843], [-4.47, -3.097, 13.843], [0.447, -1.548, 13.843], [-3.576, -6.194, 13.843], [1.341, -4.645, 13.843], [-2.682, -9.29, 13.843], [2.235, -7.742, 13.843], [0.224, -10.065, 12.688], [-5.587, -8.516, 12.688], [-2.458, -0.774, 12.688], [-4.693, -11.613, 12.688], [-1.564, -3.871, 12.688], [-7.375, -2.323, 12.688], [-0.67, -6.968, 12.688], [-6.481, -5.42, 12.688], [-2.235, -10.839, 10.868], [2.682, -9.29, 10.868], [-4.917, -1.548, 10.868], [3.576, -12.387, 10.868], [-4.023, -4.645, 10.868], [0.894, -3.097, 10.868], [-3.129, -7.742, 10.868], [1.788, -6.194, 10.868], [-0.224, -8.516, 9.742], [-6.034, -6.968, 9.742], [0.67, -11.613, 9.742], [-5.14, -10.065, 9.742], [-2.011, -2.323, 9.742], [-7.822, -0.774, 9.742], [-1.118, -5.42, 9.742], [-6.928, -3.871, 9.742], [-2.682, -9.29, 8.059], [2.235, -7.742, 8.059], [-1.788, -12.387, 8.059], [3.129, -10.839, 8.059], [-4.47, -3.097, 8.059], [0.447, -1.548, 8.059], [-3.576, -6.194, 8.059], [1.341, -4.645, 8.059], [-0.67, -6.968, 6.977], [-6.481, -5.42, 6.977], [0.224, -10.065, 6.977], [-5.587, -8.516, 6.977], [-2.458, -0.774, 6.977], [-4.693, -11.613, 6.977], [-1.564, -3.871, 6.977], [-7.375, -2.323, 6.977]]}}], "notes_on_the_results": {"notes": ["in the first cell, the contact's top atoms have rearranged, by up to 2.18 Å over the learned potential's relaxation and DFT's, while the slab's underside was held flat, so the barriers and the step in the vacuum level include any change that this makes in the contact", "in the first cell, the atoms of the sheet's lowest plane lie from −1.05 to 1.93 Å over the contact's top plane, and the barriers are means over places that differ by up to 0.56 eV", "in the second cell, the contact's top atoms have rearranged, by up to 2.19 Å over the learned potential's relaxation and DFT's, while the slab's underside was held flat, so the barriers and the step in the vacuum level include any change that this makes in the contact", "in the second cell, the atoms of the sheet's lowest plane lie from −1.04 to 1.95 Å over the contact's top plane, and the barriers are means over places that differ by up to 0.54 eV", "a bond in the sheet has changed by over 10%, so the barriers only say where the free sheet's edges would lie"]}, "run_times": ["starting structure from the learned potential PET-MAD, 2 runs (96 to 112 atoms): 120 to 147 s each on 16 vCPUs (AMD EPYC).", "r²SCAN+rVV10 relaxation in our DFT code, 2 runs (96 to 112 atoms): 2,354 to 2,973 s each on 60 vCPUs (Intel Xeon).", "r²SCAN+rVV10 single point in our DFT code, 2 runs (96 to 112 atoms): 227 to 268 s each on 60 vCPUs (AMD EPYC, Intel Xeon).", "r²SCAN+rVV10 single points on the whole and its two parts in our DFT code, 2 runs (96 to 112 atoms): 356 to 433 s each on 60 vCPUs (Intel Xeon)."]}